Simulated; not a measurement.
{"formula": "KTaSiO5", "space_group": "C2/c", "property": "effective masses", "method": {"name": "r²SCAN without spin–orbit coupling or phonons, as the bare bands' conductivity masses, averaged over each edge's carriers at 300 K", "program": "The DFT code and BoltzTraP2 26.3.1", "known_error": "We have no test on bands as narrow as its holes', whose masses depend strongly on the functional, and whose real carriers often hop as small polarons, while in our tests the electrons' masses of 12 semiconductors were 8% off HSE06's."}, "notes": ["A carrier's mass is the harmonic mean over directions.", "The distance to the next band is the least at one k-point, among the states within 0.1 eV of the edge.", "Spin–orbit coupling on its heavy atoms can change the masses markedly.", "Coordinates of k are in the reciprocal axes of the conventional cell.", "The remaining notes are on the crystal's structure and ground state.", "In a wide-gap oxide of Ti, V, Nb, Ta, Mo or W, the gap in r²SCAN is typically 0 to 15% below the measured edge of absorption, by our tests."], "values": {"electron_mass_mₑ": 1.4, "electron_masses_by_direction_mₑ": {"at 3° from c": 0.53, "at 3° from the normal to the bc plane": 5.6, "along b": 9.1}, "electron_density_of_states_mass_mₑ": 3.8, "effective_density_of_conduction_states_at_300_K_per_cm3": 1.9e+20, "conduction_bottom_at": "zone-boundary point k = (0.5, 0.5, 0)", "distance_to_the_next_conduction_band_eV": 0.27, "hole_mass_mₑ": 3.3, "hole_masses_by_direction_mₑ": {"at 18° from the normal to the bc plane": 1.9, "at 18° from c": 4.5, "along b": 6.5}, "hole_density_of_states_mass_mₑ": 4.9, "effective_density_of_valence_states_at_300_K_per_cm3": 2.7e+20, "valence_top_at": "near k = (0.47, 0, −0.14)", "distance_to_the_next_valence_band_eV": 0.04}, "structure": {"cell": {"a": 6.93, "b": 9.006, "c": 7.435, "beta": 116.04}, "sites": [["K", "4e", 0, 0.3316, 0.25], ["Ta", "4a", 0, 0, 0], ["Si", "4e", 0, 0.6873, 0.25], ["O", "4e", 0, 0.0584, 0.25], ["O", "8f", 0.0803, 0.2057, 0.6165], ["O", "8f", 0.1973, 0.4225, 0.892]], "relaxed_in": "r²SCAN", "starting_structure": "a calculated one from the Alexandria database"}, "ground_state": {"method": "r²SCAN", "program": "dft", "energy_above_hull_meV_per_atom": 57, "magnetic_order": "none"}, "run_times": {"this_property": ["r²SCAN single point with band energies, 5 runs (16 atoms, 48 k-points): from 4 s (bands at 88 k-points) to 12 s (bands at 320 k-points) on 16 vCPUs, summing to 39 s.", "r²SCAN single point with band energies (16 atoms, 48 k-points, bands at 1 k-point): 7 s on 4 vCPUs (AMD EPYC).", "BoltzTraP2, band interpolation and Boltzmann transport (16 atoms, 7 bands, 586 irreducible k-points): 9 s on 4 vCPUs (AMD EPYC).", "Together these used 11 vCPU-minutes."]}}